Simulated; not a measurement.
{"formula": "CuFe2S3", "space_group": "Pnma", "property": "effective masses", "method": {"name": "r²SCAN without spin–orbit coupling or phonons, as the bare bands' conductivity masses, averaged over each edge's carriers at 300 K", "program": "The DFT code and BoltzTraP2 26.3.1", "known_error": "We have no test on magnets, whose masses depend strongly on the functional."}, "notes": ["A carrier's mass is the harmonic mean over directions.", "The distance to the next band is the least at one k-point, among the states within 0.1 eV of the edge.", "The moments are held in their order, which a real crystal may have lost at 300 K. Another order, even of nearly the same energy, can halve or double a heavy mass.", "Coordinates of k are in the reciprocal axes of the conventional cell.", "The remaining notes are on the crystal's structure and ground state.", "r²SCAN's large moments can open a gap in a chalcogenide or pnictide of Fe, Co or Ni that is really a metal, as FeSe is, though a real gap may also be over twice as wide.", "r²SCAN can choose the wrong magnetic order, or give one to a crystal that really has none."], "caution": "Some of these results are doubtful; see the notes after them.", "structure": {"cell": {"a": 6.224, "b": 11.027, "c": 6.426}, "sites": [["Cu", "4c", 0.1194, 0.25, 0.0812], ["Fe", "8d", 0.1326, 0.0858, 0.5829], ["S", "4c", 0.2548, 0.25, 0.4103], ["S", "8d", 0.2357, 0.5857, 0.4104]], "relaxed_in": "r²SCAN", "starting_structure": "a measured one from the Crystallography Open Database"}, "values": {"electron_mass_mₑ": 2.3, "electron_masses_by_direction_mₑ": {"along a": 1.7, "along c": 2.4, "along b": 3.5}, "electron_density_of_states_mass_mₑ": 6.2, "effective_density_of_conduction_states_at_300_K_per_cm3": 3.8e+20, "conduction_bottom_at": "near k = (0.44, 0.45, 0.49)", "distance_to_the_next_conduction_band_of_its_spin_eV": 0.0, "hole_mass_mₑ": 1.6, "hole_masses_by_direction_mₑ": {"along c": 1.3, "along a": 1.6, "along b": 2.1}, "hole_density_of_states_mass_mₑ": 2.9, "effective_density_of_valence_states_at_300_K_per_cm3": 1.2e+20, "valence_top_at": "near k = (0.01, 0.08, 0.35)", "distance_to_the_next_valence_band_of_its_spin_eV": 0.0}, "ground_state": {"method": "r²SCAN", "program": "dft", "energy_above_hull_meV_per_atom": 0, "magnetic_order": "antiferromagnetic"}, "notes_on_the_results": {"notes": ["The conduction band comes within 0.02 eV of its bottom at the zone-boundary point k = (0.5, 0, 0.5) too.", "HSE06 puts the conduction bottom at zone-boundary point k = (0.5, 0.5, 0.5), so the electrons' masses may differ from these.", "The gap of these bands, 0.81 eV, is well under HSE06's, 1.77, but HSE06 can overstate the gaps of such compounds, so either may be the nearer."]}, "run_times": {"this_property": ["r²SCAN single point with band energies, 9 runs (24 atoms, 90 k-points, spin-polarised): from 25 s (bands at 2 k-points) to 98 s (bands at 269 k-points) on 16 vCPUs (AMD EPYC), summing to 11 min.", "BoltzTraP2, band interpolation and Boltzmann transport (24 atoms, 30 bands, 796 irreducible k-points): 36 s on 4 vCPUs (AMD EPYC).", "Together these used 2.9 vCPU-hours."]}}